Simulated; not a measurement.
{"formula": "Zn2AlO2N", "space_group": "Cmc2_1", "property": "point defect", "of": {"defect": "C on N's site"}, "method": {"name": "HSE06 supercell at one k-point, with the atoms held where r²SCAN left them after a search in PBEsol, and corrected for its size", "program": "VASP 6.6.1, with our DFT code for the band gap and the permittivities, and pydefect 0.10.1 for the correction", "known_error": "Only two deep acceptors' levels were checked, which were 0.06 and 0.13 eV deeper than measured."}, "notes": ["Charges from +3 to −1 were calculated, in a supercell of 72 atoms whose images lie 9.5 Å apart. There, at one mean-value k-point, away from Γ, VASP relaxed 15 defect structures with PBEsol, and then, with r²SCAN, the best at each charge that the defect held. A relaxation stops, often at its first step in the second functional, once it is predicted to gain under 4 meV more in the first or 8 meV in the second, and that gain is counted. One that runs out of steps may have up to 50 meV left. The size correction (after Kumagai and Oba) uses a static permittivity of 8.0 to 10.1 by axis.", "Each charge's spin was chosen at a k-point that splits degenerate levels, and in PBEsol unless another came close there, so a higher one may be the true one. Only the nearest neighbours are listed, so longer bonds may be left out.", "The remaining notes are on the crystal's structure and ground state.", "The gap of an oxide of Zn, Cd, In or tetravalent Sn in r²SCAN is often half the real one."], "caution": "Some of these results are doubtful; see the notes after them.", "values": {"host_band_gap_eV": 3.31, "stable_charges": [1, 0, -1], "further_charges_may_be_stable": true, "transition_levels": [{"charges": "+1/0", "above_valence_band_eV": 1.02, "below_conduction_band_eV": 2.29}, {"charges": "0/-1", "above_valence_band_eV": 2.09, "below_conduction_band_eV": 1.22}]}, "structure": {"cell": {"a": 9.463, "b": 5.531, "c": 5.169}, "sites": [["Zn", "8b", 0.1594, 0.1751, 0], ["Al", "4a", 0, 0.3406, 0.4963], ["O", "8b", 0.1551, 0.1761, 0.6045], ["N", "4a", 0, 0.3548, 0.1405]], "relaxed_in": "r²SCAN", "starting_structure": "a calculated one from the Alexandria database"}, "ground_state": {"method": "r²SCAN", "program": "our DFT code", "energy_above_hull_meV_per_atom": 10, "magnetic_order": "none"}, "notes_on_the_results": {"notes": ["VASP then ran HSE06 on five of the defect's structures and on the perfect cell, with the atoms held. Those are the states that were stable in r²SCAN or might become so, and the hybrid hasn't tested any other charge. The valence-band top is the perfect cell's highest level, moved by r²SCAN's step from its k-point to the true top, and the gap of 3.3 eV is HSE06's by our DFT code.", "The study in r²SCAN has these doubts. At a charge of +2, but for the move of the valence-band top to HSE06's, holes are bound hardly more deeply than in the perfect crystal, if at all, and may lie on the host. So that charge isn't counted. Whether a charge more positive than +1 is stable isn't known, since that turns on an energy that this method can't give. The hybrid ran only on its structures, so a level beside a charge of +2 isn't settled here either.", "As the Fermi level rises through the gap, the defect's charge goes from +1 to 0, then −1. (+1/0) lies 1.02 eV above the valence-band top and 2.29 eV below the conduction-band bottom. (0/−1) lies 2.09 eV above the valence-band top and 1.22 eV below the conduction-band bottom.", "Counting from the valence-band top, the study from r²SCAN's energies, in the same gap, has (+2/+1) at 0.25 eV; (+1/0) at 1.15 eV; (0/−1) at 2.19 eV. Not all of that study's levels are settled.", "At a charge of −1, it has 2 Al at 1.88 Å and 2 Zn at 1.92 Å, where N had 2 Al at 1.84 Å and 2 Zn at 1.95 Å. At a charge of 0, with one unpaired electron and 50% of the atoms' spin on one C, it has 2 Al at 1.93 Å and 2 Zn at 1.98 Å, where N had 2 Al at 1.84 Å and 2 Zn at 1.95 Å. At a charge of +1, with two unpaired electrons and 51% of the atoms' spin on one C, it has 2 Al at 1.98 to 2.01 Å and 2 Zn at 2.04 to 2.07 Å, where N had 2 Al at 1.84 Å and 2 Zn at 1.95 Å.", "HSE06 often makes so wide a gap too narrow, by a few tenths of an eV or, in the widest, by over 2 eV, so levels may lie further from one edge or both than is given, and one just inside the true gap may be missed."]}, "run_times": {"this_property": ["Our DFT code, r²SCAN single point (12 atoms, 72 k-points): 8 s on 4 vCPUs (AMD EPYC).", "Our DFT code, HSE06 single point with band energies (12 atoms, 105 k-points, bands at 4 k-points): 80 s on 16 vCPUs (AMD EPYC).", "Our DFT code, r²SCAN single point with band energies (12 atoms, 126 k-points, bands at 4 k-points): 25 s on 4 vCPUs (Intel Xeon Platinum 8259CL).", "Our DFT code, r²SCAN DFPT Γ-point phonons, permittivity and Born charges with their ground state (12 atoms, 120 k-points, further k-points of its own for the field's response): 38 s on 16 vCPUs (AMD EPYC).", "pydefect, finite-size charge corrections, 25 runs: 2 to 3 s each on 4 vCPUs, summing to 56 s.", "Its runs, timed or not, include those on the perfect crystal, and the semilocal search for the defect's structures."]}}